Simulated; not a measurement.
{"formula": "AgTe", "space_group": "Pnma", "property": "the gap in a hybrid made for molecules, with unscreened exchange at long range", "method": {"name": "a long-range corrected hybrid, starting from the crystal as relaxed in r²SCAN+rVV10", "program": "dft", "settings": {"hybrid": "LC-wPBE"}, "run_in": "LC-ωPBE", "as_run": ["The DFT code calculated the crystal as relaxed in r²SCAN+rVV10, with no atom moved, in LC-ωPBE, which has no exact exchange at short range and 100% at long range, on PBE."], "in_general": "CAM-B3LYP (Yanai et al., 2004) and LC-ωPBE (Vydrov and Scuseria, 2006) lack a crystal's screening. Spin–orbit coupling and zero-point motion are left out. Allowing for those, in our tests CAM-B3LYP's gaps were 1 to 3 eV too wide in semiconductors and main-group oxides, and LC-ωPBE's 4 to 5, reaching 5 and 7 with partly filled d shells. CAM-B3LYP was within about 1 eV in alkali halides and alkaline-earth fluorides. The DFT code gives the levels and the moments. Our own scripts find the band edges, taking levels between the k-mesh's points from a like hybrid of shorter range.", "caveats": ["Spin–orbit coupling, which is left out, may narrow this gap. In our tests on 257 tellurides, pooled over methods from PBE and r²SCAN to hybrids and G₀W₀, it took 0.2 eV off the gap in the median, and up to 0.6."]}, "notes": ["The DFT code calculated the crystal as relaxed in r²SCAN+rVV10, with no atom moved, in LC-ωPBE, which has no exact exchange at short range and 100% at long range, on PBE."], "values": {"band_gap_by_LC-ωPBE_in_eV": 4.81}, "structure": {"cell": {"a": 19.889, "b": 8.942, "c": 4.656}, "sites": [["Ag", "4c", 0.0579, 0.25, 0.2106], ["Ag", "4c", 0.3457, 0.25, 0.2152], ["Ag", "8d", 0.0688, 0.0039, 0.6088], ["Te", "4c", 0.2402, 0.25, 0.8106], ["Te", "4c", 0.4747, 0.25, 0.7989], ["Te", "8d", 0.1586, 0.0227, 0.069]], "relaxed_in": "r²SCAN+rVV10", "starting_structure": "a measured one from the Crystallography Open Database"}, "notes_on_the_results": {"notes": ["Band gap (LC-ωPBE): 4.81 eV, direct, at Γ. Spin–orbit coupling, which is left out, may narrow this gap. In our tests on 257 tellurides, pooled over methods from PBE and r²SCAN to hybrids and G₀W₀, it took 0.2 eV off the gap in the median, and up to 0.6. r²SCAN+rVV10's own gap is 0.54 eV, from a point near k = (0, 0, 0.11) to Γ, and its least direct gap is 0.57 eV. Here k is in the reciprocal axes of the conventional cell."]}, "run_times": {"this_calculation": ["LC-ωPBE single point (32 atoms, 15 k-points): 5.1 min on 32 vCPUs (Intel Xeon).", "The DFT code, double-range-separated hybrid single point with band energies (32 atoms, 15 k-points, bands at 9 k-points): 9.3 min on 32 vCPUs (AMD EPYC).", "Together these used 7.7 vCPU-hours."]}}